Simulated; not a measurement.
{"conductor": "TiN (rock salt)", "space_group": "Fm-3m (225)", "shape": "a free-standing wire along [110]", "atoms_in_the_bare_cut's_repeat": "Ti12N12", "nominal_diameter_nm_at_r²SCAN's_lattice": 0.98, "series": ["The wires of TiN (rock salt) along [110]"], "about": "The ballistic conductance counts the channels that are open along the current, with the atoms at rest. It's the most that this perfect periodic structure could pass, with ideal contacts, and isn't a resistivity: a real line conducts far less once it's longer than a mean free path, and roughness can scatter its surface's states most.", "method": "Plane-wave PAW DFT in VASP, in r²SCAN, PBEsol and RPBE, at 450 eV, with the datasets N and Ti_pv, about 11 Å of vacuum and no dipole correction. The structure is r²SCAN's, and in PBEsol and RPBE it's scaled evenly to that method's own bulk volume, without being relaxed again. The self-consistent run, which gives the work function, has a Gaussian smearing of 0.06 eV, and k-points that span 60 Å or more. In its fixed potential we took the bands and their slopes at 59 k-points in r²SCAN, on a mesh that is 3 times as fine near the Fermi level. Our own script then continued each level linearly across its cell of that mesh, found the chemical potential at 300 K, and averaged the number of open channels over the electrons' energies. The bulk's values are calculated likewise, along the same direction. The nominal diameter and cross-section are those of a cylinder that holds the conductor's atoms at the bulk's mean volume for an atom. The excess energy is at 0 K, over as much of the bulk crystal as its atoms make. 1 fΩ m² is 10⁻¹⁵ Ω m², and one quantum is 77.5 µS.", "structure_found_by": "Of the round cuts of about this diameter through the crystal, we took the one that breaks the fewest bonds for its girth and keeps near the formula, by a count of bonds and not by DFT. It keeps r²SCAN's bulk lattice along its axis, in the shortest repeat. PBEsol relaxed all its atoms, both as cut and from a shaken start with no symmetry. The shaken one ended no lower, to within 8 meV, so r²SCAN then relaxed the other. Longer repeats and other packings weren't searched, so it needn't be the lowest form, and a real wire might reconstruct or break up. r²SCAN's relaxation has 0.1 eV of smearing, and k-points that span 40 Å or more. With those it also tried a start with parallel moments and one with mixed signs, and larger moments where a start didn't settle. The cell is 0.211 eV lower with moments, so it was relaxed again with them, and the other methods start from those. Each method's final run also started from larger moments, whose state is taken, with no further relaxation, if it's over 3 meV lower. r²SCAN was also searched again with its final run's settings, from parallel and mixed moments, and the lowest settled state is taken if it's over 3 meV lower, in that method alone and with no further relaxation. Another magnetic order may be lower still.", "tests": "Our sums gave free electrons' exact conductance within 1% in one, two and three dimensions, but they can miscount at a node or a small gap, usually upwards, unless the mesh there is very fine. Several metals' bulk conductances are within about 1% of those that a second code, our DFT code, gave by another method, and CoSi's and CuAl2's within 3%. A finer mesh moved most tested bulks' by at most about 1%. In six wires, of Cu, Ru, Mo, NiAl, CoSi and NbAs, a cutoff of 600 eV, 5 Å more vacuum or denser k-points in the self-consistent run moved r²SCAN's conductance by at most 1.3%, its excess energy by 0.2% and its work function by 0.09 eV (2%). Two other settings matter more. ", "lab_check": "The conductance hasn't been checked against measurements. The work functions missed our check, on 24 clean faces of ten elements, in films of 1.5 nm or more, against Derry, Kern and Worth's recommended values (as arXiv:1902.07811 quotes them). On average r²SCAN's were 0.28 eV (5.9%) off, PBEsol's 0.20 eV (4.2%) and RPBE's 0.41 eV (8.7%), mostly too low, where our mark was 5%. Their changes between faces were 38 to 43% off, against a mark of 35%, though about 89% had the right sign.", "doubts": ["Some of these results are doubtful; see the notes after them."], "results": {"r²SCAN": {"ballistic_conductance_along": {"[110]": {"in_quanta_of_2e2_over_h": 3.97, "per_area_of_the_cross_section_per_fOhm_m2": 0.404, "the_bulk's_per_fOhm_m2": 1.26, "over_the_bulk's": 0.322, "quanta_with_the_chemical_potential_shifted_by_eV": {"-0.2": 4.36, "-0.1": 4.22, "+0.1": 5.99, "+0.2": 4.36}, "percent_in_the_up_spin": 51, "conductivity_over_the_bulk's_if_all_states_had_one_lifetime": 0.151}}, "density_of_states_at_the_chemical_potential_per_eV_and_atom_of_the_conductor": 0.292, "the_bulk's_density_of_states": 0.409, "work_function_eV": 4.17, "excess_energy_eV_per_atom": 0.68, "excess_energy_per_nominal_surface_J_m2": 2.83, "moments_in_the_atoms'_spheres_muB": {"least": -0.78, "most": 0.78, "sum": 0.02}}, "PBEsol": {"lengths_scaled_by": 0.9933, "ballistic_conductance_along": {"[110]": {"in_quanta_of_2e2_over_h": 3.73, "per_area_of_the_cross_section_per_fOhm_m2": 0.385, "the_bulk's_per_fOhm_m2": 1.27, "over_the_bulk's": 0.304, "quanta_with_the_chemical_potential_shifted_by_eV": {"-0.2": 3.82, "-0.1": 5.87, "+0.1": 4.62, "+0.2": 5.17}, "percent_in_the_up_spin": 50, "conductivity_over_the_bulk's_if_all_states_had_one_lifetime": 0.118}}, "density_of_states_at_the_chemical_potential_per_eV_and_atom_of_the_conductor": 0.355, "the_bulk's_density_of_states": 0.404, "work_function_eV": 4.14, "excess_energy_eV_per_atom": 0.712, "excess_energy_per_nominal_surface_J_m2": 3.0, "moments_in_the_atoms'_spheres_muB": {"least": -0.49, "most": 0.49, "sum": 0.0}}, "RPBE": {"lengths_scaled_by": 1.0095, "ballistic_conductance_along": {"[110]": {"in_quanta_of_2e2_over_h": 3.61, "per_area_of_the_cross_section_per_fOhm_m2": 0.361, "the_bulk's_per_fOhm_m2": 1.23, "over_the_bulk's": 0.293, "quanta_with_the_chemical_potential_shifted_by_eV": {"-0.2": 3.74, "-0.1": 5.82, "+0.1": 5.05, "+0.2": 4.17}, "percent_in_the_up_spin": 50, "conductivity_over_the_bulk's_if_all_states_had_one_lifetime": 0.125}}, "density_of_states_at_the_chemical_potential_per_eV_and_atom_of_the_conductor": 0.325, "the_bulk's_density_of_states": 0.44, "work_function_eV": 4.0, "excess_energy_eV_per_atom": 0.562, "excess_energy_per_nominal_surface_J_m2": 2.29, "moments_in_the_atoms'_spheres_muB": {"least": -0.61, "most": 0.61, "sum": 0.01}}}, "agreement_on_the_conductance_per_area": {"[110]": {"range_across_methods_as_percent_of_their_mean": 11, "it_is": "below the bulk's in every method"}}, "inside_the_wire": {"about": "In r²SCAN. The shares of the conductance along [110] weigh each state by its projections on the atoms' spheres, which favour d orbitals.", "a_bond_joins_atoms_of_the_ideal_cut_within_A": 2.54, "percent_of_the_bulk's_bonds_lost": 21, "mean_change_in_a_bond's_length_percent": -1.8, "widest_distance_across_between_nuclei_A": 9.0, "percent_of_atoms_that_lost_a_bond": 58, "percent_of_the_conductance_on_those": 59}, "structure_in_r²SCAN": {"repeat_A": [[2.9943, 0.0, 0.0]], "currents'_directions": {"[110]": [1.0, 0.0, 0.0]}, "atoms_A": [["Ti", 0.0, 4.242, 8.174], ["N", 0.0, 5.91, 9.355], ["N", 1.497, 3.277, 9.354], ["N", 1.497, 5.032, 6.871], ["Ti", 1.497, 4.988, 10.603], ["Ti", 1.497, 6.781, 8.071], ["N", 0.0, 2.471, 6.924], ["Ti", 0.001, 2.17, 10.657], ["Ti", -0.001, 5.887, 5.394], ["Ti", 1.498, 1.665, 8.226], ["Ti", 1.497, 3.429, 5.729], ["N", 0.0, 7.67, 6.891], ["N", 0.0, 4.174, 11.835], ["Ti", 0.0, 7.516, 10.491], ["N", 1.497, 8.551, 9.414], ["N", 1.497, 6.846, 11.826], ["N", 0.001, 0.918, 9.218], ["N", -0.001, 4.114, 4.693], ["N", 1.498, 1.779, 11.856], ["N", 1.496, 6.889, 4.625], ["Ti", 0.0, 5.992, 12.842], ["Ti", 0.0, 9.223, 8.27], ["Ti", 1.498, 3.311, 12.879], ["Ti", 1.497, 8.364, 5.728]], "their_moments_muB": [0.0, 0.0, 0.0, 0.0, -0.05, 0.05, 0.0, 0.0, 0.0, 0.02, -0.02, 0.01, -0.01, 0.0, -0.04, 0.04, 0.0, 0.0, -0.02, 0.02, -0.79, 0.79, 0.32, -0.32]}, "notes_on_the_results": {"doubts": ["A start with moments didn't settle or gave no result, so a lower magnetic state may be missed.", "It has moments in r²SCAN, unlike the bulk in these runs. r²SCAN tends to overestimate a metal's moments, so they may be too large or spurious.", "In r²SCAN, PBEsol and RPBE the conductance changes by over half within 0.1 eV of the chemical potential, so a small error in the levels would move it much.", "In r²SCAN a start from larger moments didn't settle or gave no result."]}, "run_times": ["r²SCAN relaxation of a bulk crystal, in VASP, 2 runs (2 atoms): 19 to 41 s each on 16 vCPUs (AMD EPYC).", "r²SCAN bands of a bulk crystal, in VASP (2 atoms): 343 s on 16 vCPUs (Intel Xeon).", "PBEsol relaxation of a bulk crystal, in VASP, 2 runs (2 atoms): 12 to 13 s each on 16 vCPUs (AMD EPYC, Intel Xeon).", "PBEsol bands of a bulk crystal, in VASP (2 atoms): 87 s on 16 vCPUs (Intel Xeon).", "RPBE relaxation of a bulk crystal, in VASP, 2 runs (2 atoms): 11 to 15 s each on 16 vCPUs (AMD EPYC, Intel Xeon).", "RPBE bands of a bulk crystal, in VASP (2 atoms): 105 s on 16 vCPUs (Intel Xeon).", "PBEsol relaxation of a wire, in VASP, 2 runs (24 atoms): 629 to 634 s each on 32 vCPUs (AMD EPYC, Intel Xeon).", "r²SCAN relaxation of a wire, in VASP, 2 runs (24 atoms): 346 to 636 s each on 32 vCPUs (AMD EPYC).", "r²SCAN single point of a wire, in VASP, 6 runs (24 atoms): 412 to 10,756 s each on 32 vCPUs (AMD EPYC, Intel Xeon).", "r²SCAN relaxation of a wire, in VASP, which ended unfinished (24 atoms): 865 s on 32 vCPUs (AMD EPYC).", "r²SCAN bands of a wire, in VASP (24 atoms): 1,941 s on 32 vCPUs (Intel Xeon).", "r²SCAN single point of a bulk crystal, in VASP (2 atoms): 110 s on 16 vCPUs (Intel Xeon).", "PBEsol bands of a wire, in VASP (24 atoms): 1,357 s on 32 vCPUs (Intel Xeon).", "PBEsol single point of a wire, in VASP (24 atoms): 187 s on 32 vCPUs (AMD EPYC).", "PBEsol single point of a bulk crystal, in VASP (2 atoms): 24 s on 16 vCPUs (Intel Xeon).", "RPBE bands of a wire, in VASP (24 atoms): 1,283 s on 32 vCPUs (Intel Xeon).", "RPBE single point of a wire, in VASP (24 atoms): 304 s on 32 vCPUs (Intel Xeon).", "RPBE single point of a bulk crystal, in VASP (2 atoms): 41 s on 16 vCPUs (AMD EPYC)."]}